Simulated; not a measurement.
{"formula": "ZnSb", "space_group": "Imm2", "property": "electric field gradients and quadrupole couplings", "method": {"name": "r²SCAN+rVV10", "program": "dft", "known_error": "In our tests on 74 crystals, 83 quadrupole couplings of various elements lay typically 10% from the measured ones, and within 25% four times in five, though small ones can be far off."}, "notes": ["The gradients are for atoms at rest. Vzz is the tensor's principal value of largest size. A coupling is the size of eQVzz/h, for the isotope's tabulated quadrupole moment Q (Stone, IAEA, INDC(NDS)-0833, 2021).", "Spin–orbit coupling is left out, which can move the gradients at and beside Sb. In our tests it moved some heavy elements' by next to nothing, and Bi's in Bi₂Se₃ by over half."], "caution": "Some of these results are doubtful; see the notes after them.", "structure": {"cell": {"a": 3.196, "b": 4.476, "c": 7.091}, "sites": [["Zn", "2a", 0, 0, 0], ["Sb", "2b", 0, 0.5, 0.189]], "relaxed_in": "r²SCAN+rVV10", "starting_structure": "a calculated one from the Alexandria database"}, "values": {"sites": {"Zn": {"Vzz_1e21_V_per_m2": 5.35, "asymmetry": 0.41, "isotope": "67Zn", "quadrupole_coupling_size_MHz": 15.8, "highest_NQR_line_MHz": 4.59}, "Sb": {"Vzz_1e21_V_per_m2": 33.3, "asymmetry": 0.1, "Vzz_axis": "along a", "isotope": "121Sb", "quadrupole_coupling_size_MHz": 437, "highest_NQR_line_MHz": 131}}}, "ground_state": {"method": "r²SCAN+rVV10", "program": "dft", "energy_above_hull_meV_per_atom": 39, "magnetic_order": "none"}, "notes_on_the_results": {"notes": ["By Löwdin's projections, Sb's p orbital along the axis of Vzz holds 1.06 electrons, and the two across it 1.50 each on average. These counts move charge from anions to cations, so they compare only between sites with like neighbours, and to about 0.03 electron. In our tests such counts followed large changes of a gradient, but not always those of about 10%.", "At Zn, a coarser mesh of k-points may change the gradient by up to a quarter, or by 0.04 × 10²¹ V/m² where it is small.", "The remaining notes are on the crystal's structure and ground state.", "The crystal lies 39 meV per atom above another structure of this formula, a measured one (COD 9008882) in space group Pbca."]}, "run_times": {"this_property": ["r²SCAN+rVV10 single point with electric field gradients (2 atoms, 20,480 k-points): 26 s on 16 vCPUs (Intel Xeon).", "r²SCAN+rVV10 single point with electric field gradients (2 atoms, 7,776 k-points): 45 s on 4 vCPUs (Intel Xeon).", "r²SCAN+rVV10 single point (2 atoms, 4,608 k-points): 36 s on 4 vCPUs (Intel Xeon).", "Together these used 12 vCPU-minutes."]}}